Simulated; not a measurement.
{"title": "Selective deposition: MoO₂Cl₂ [dichlorodioxomolybdenum] on a layer of the inhibitor SiMe(NMe₂)₃ [tris(dimethylamino)(methyl)silane] on amorphous SiO₂ with 4.1 OH per nm²", "layer": {"each_molecule_binds_by": "SiMe(NMe₂)₃ + H* → SiC₅H₁₅N₂* + C₂H₇N", "molecules_in_the_full_cell": 2, "molecules_per_nm2": 1.4, "note": "The layer is taken as given here, whether or not it would form and last at a process's temperature."}, "notation": "A star marks what is bound to the surface, and an inhibitor's group is written as its formula in square brackets.", "series": [{"series": "Selective deposition: MoO₂Cl₂ [dichlorodioxomolybdenum] on a layer of SiMe(NMe₂)₃ [tris(dimethylamino)(methyl)silane] on each surface", "what_changes": "the surface"}, {"series": "Selective deposition: each precursor on a layer of SiMe(NMe₂)₃ [tris(dimethylamino)(methyl)silane] on amorphous SiO₂ with 4.1 OH per nm²", "what_changes": "the precursor"}, {"series": "Selective deposition: MoO₂Cl₂ [dichlorodioxomolybdenum] on a layer of each inhibitor on amorphous SiO₂ with 4.1 OH per nm²", "what_changes": "the inhibitor"}], "method": {"slab": "The slab was cut from a glass that the learned potential PET-MAD-S 1.6 quenched from the melt, and that r²SCAN+rVV10 relaxed to zero stress. Its lower part is held, and the cut bonds there are capped with H or OH. That potential chose which silanols to condense, and annealed the top, and r²SCAN+rVV10 then chose among several forms. Learned potentials proposed the layer's packing. For this record DFT relaxed all but the 34 held atoms of the slab's 145 (Si₃₁C₁₀H₄₀N₄O₆₀), in a periodic cell of 12.05 by 12.04 Å at 91° (1.45 nm²) that is 27.5 Å high. Those atoms and that height are the full layer's.", "dft": "Plane-wave PAW DFT, with a cutoff of 540 eV (around which the plane waves fade out), the Γ point alone, Gaussian smearing of 0.01 eV and a dipole correction. Each gas is one molecule in a box, at the same cutoff. Structures were converged on r²SCAN+rVV10's own forces, to 0.05 eV/Å, or at worst 0.1, unless a doubt says otherwise, by our optimiser, in which a learned potential only chooses the next point. Each energy is then a single point with a search for lower electronic states, magnetic ones included. The values in HSE06-D3(BJ), optB88-vdW and rev-vdW-DF2 are such single points on r²SCAN+rVV10's structures, and not those methods' own minima or saddles.", "search": "The structures were proposed by the potential PET-MAD (PET-MAD-S 1.6, learned from r²SCAN without spin), with D3(BJ) added. For binding, the whole precursor was dropped on the layer from up to 32 starts, and the lowest were briefly annealed with the layer. A reaction's own start counts as bound too, unless the potential's way in to it has a hump that would hinder it. A lower start behind such a hump is noted, or listed as a reaction if it binds by over 1.8 eV. Each search's energies count from the lowest, in DFT, of a few forms of the layer alone, among them any lower one that it had itself made. These reactions were searched, unless a note says otherwise: up to three sorts with the face itself, at the roomiest places that the layer leaves, and the likeliest of a few sorts of attack on the inhibitor. For each, the precursor was lowered into the layer from up to 32 starts, held with its bonds half made, and annealed. The lowest structures were climbed to saddles, or scanned along those bonds. Where the top was low, the precursor was also drawn back out by stages, to look for a higher point on its way in. DFT then converged the best path's top and its products, but didn't follow the path between them. A saddle has a negative curvature in DFT along the reacting bonds, and may have soft unstable motions besides. Where none was reached, the top is a structure that springs held, without the springs' energy, which can lie above or below the true saddle. Where the way in has a top too, the values are for the one whose free energy at 500 K is estimated to be higher, and each rate takes whichever is higher by its own method and temperature. A second learned potential also annealed some of the best structures, and its structure is used where DFT found that clearly lower. A lower pose or path, or another reaction altogether, may exist.", "states": "All of these are r²SCAN+rVV10's, unless a key names another method. An atom's number is its place in the cell, and a bonded neighbour is any atom within about 1.3 times the sum of the covalent radii, which at a saddle can be a mere contact. Energies count from the surface before the step, with any arriving gas far away. A slab's gap and edges are those of the whole thin slab at its k-points, surface states and underside included, so they aren't the material's own. The dipole is the whole cell's, and is positive where its positive end is on top. The room above a site is the mean distance to the inhibitors' nearest heavy atom from points 1.5, 3 and 4.5 Å above it, each counted up to 6 Å. Positions are those of the precursor and the atoms that hold it, with the vacuum along +z.", "rates": "Rates are by transition-state theory, from each named method's energies on r²SCAN+rVV10's structures, with a value for each temperature. The spread is the range of the methods' logarithms. rev-vdW-DF2 and optB88-vdW are close kin, so their agreement shows little. Gases are ideal, with their translation, rigid rotation, symmetry number and spin. Calculated vibrations are r²SCAN+rVV10's harmonic ones, of the whole molecule and of the surface's light atoms that it engages. A small imaginary one counts as real, and any under 50 cm⁻¹ is raised to that. Estimated vibrations come from a rule of ours, which turns a gas's rigid motions into soft vibrations and is fitted to calculated ones, so their prefactors are only typical ones. On 919 calculated states, most of them outside that fit, it misses the free energy's thermal part by 12% on average (about 13-fold in a rate at 280 °C), and by far more with bulky ligands, so it's shifted to match a like calculated state where there is one. Every site is taken to cover 0.2 nm², to match the calculated one, to ignore its neighbours and to trap each molecule that strikes it while it's empty. Desorption follows from that by detailed balance. “At once” marks a constant over kT/h, about 10¹³ s⁻¹, where this theory fails and no spread is given. A reaction's rate is how fast an unreacted site is converted for good, if that were its only reaction. A product can fall back until its by-product leaves, or until a further step uses it up, which is assumed to take a second. Only the time that a site spends unreacted is counted, so a rate can exceed that step's. The rate includes the wait for a molecule, so it can't exceed the collisions, and methods that all reach that limit may still differ on the barrier. Tunnelling, other conformers and a weakly bound molecule's free gliding are left out, so the spread isn't the whole error. These are single steps on an ideal face, and not rates of growth."}, "known_errors": ["This method's transition states missed our check against measurements: r²SCAN+rVV10 put 18 of 19, mostly of small molecules on silicon and metals, lower against the gas than experiments do, and was off by 0.38 eV on average (76% of their mean size, or 3.7 decades in a rate at 250 °C), and rev-vdW-DF2 by 0.30 eV (59%). A second check judged r²SCAN+rVV10's mean errors by pass marks that we fixed beforehand. Its measurements are mostly of small molecules, and its desorptions mostly of weakly bound ones, near 200 K. The 55 free-energy barriers to desorption from metals were 22% off, mostly too high, which passes, but is no better than guessing one value for all (rev-vdW-DF2 was 30% off, mostly too low, and misses). Without Au and Ag r²SCAN+rVV10's error is 32%, which would miss. The 31 on bare oxides and graphite were 18% off, which passes (rev-vdW-DF2 was 29% off, and misses). The 20 prefactors of desorption were 1.5 decades off, mostly too high, which only just passes, but is no better than guessing one value for all. The 16 free-energy barriers to a first reaction on metals were 26% off, mostly too low, which misses (rev-vdW-DF2 was 26% off, mostly too low, and misses). The 14 free-energy barriers to a layer's decomposition on metals were 51% off, mostly too high, which misses, and is no better than guessing one value for all (rev-vdW-DF2 was 50% off, and misses). The worst was four times too high, in a perfect layer that left its fragments no free site, and 3 more layers gave no value. The 10 chances that a precursor reacts at a collision were 4.2 decades off, too high in 8, which misses, and is no better than guessing one value for all (rev-vdW-DF2 was 4.0 decades off, too high in 8, and misses). About half of those references are our estimates from the dose that saturates a face, whereas the calculation is for its best site. The 12 chances that H₂ or CH₄ reacts at a collision with a metal were 1.6 decades off, too high in 12, which passes (rev-vdW-DF2 was 1.0 decades off, too high in 10, and passes). The 43 full layers' densities were 27% off, which misses. On metals the outcome was right for 42 of 43 molecules that react on heating, and 18 of 27 that leave whole, which misses. Another 5 of its slowest cases hadn't ended. No rate was checked for a precursor of Mo, Ru or Hf, on a native oxide, or for any precursor on a layer.", "The layer is one packing in a small periodic cell, on an ideal slab, and a missing molecule repeats in every cell. A real layer has a range of gaps, and boundaries and dirt, and can spread aside to make room. A co-reactant can also change it, as by hydrolysing a silane's remaining ligands. So these numbers don't say whether a real film grows. No barrier in a layer has been checked against a measurement.", "Forty cases on layers were searched again, from another seed and with twice the effort. In r²SCAN+rVV10, 76 bound states moved by 0.06 eV on average (5% of the binding), and three were lower by 0.2 to 0.9 eV. 126 reactions' tops moved by 0.15 eV (13% of their mean distance from the gas's level): 12 were lower by 0.2 to 1.3 eV, and 14 higher by 0.2 to 1.0. So the fastest rate at 250 °C moved over a hundredfold on 17 of 75 faces. Both searches share their potentials and their rules for sites, and can miss the same path.", "Outside the rates, energies are electronic ones, extrapolated to no smearing, with no zero-point, thermal or entropy terms and no spin–orbit coupling. They hold for this slab and coverage, and the slab's size wasn't varied for this case.", "These are calculated steps on ideal slabs, and no forecast of whether or where a film grows, even where the methods agree. A rule that we built on such steps called 22 of 50 published cases of selective deposition rightly (44%), where always saying “no selectivity” gets 25.", "The SiO₂ slab isn't in its lowest form. The values here count from the slab as it was prepared, unless they say otherwise."], "doubts": ["This is one patch of 1.5 nm² of one glass, whose sites differ from each other and from other patches'. It has strained small rings, and hollows about 5 Å deep."], "on_the_full_layer": {"doubts": ["Some of these results are doubtful; see the notes after them."], "the_layer_alone": {"room_above_the_roomiest_site_Å": 4.0, "gap_eV": {"r²SCAN+rVV10": 4.14, "HSE06-D3(BJ)": 5.06}, "band_edges_from_the_vacuum_eV": {"r²SCAN+rVV10": {"highest_filled": -5.18, "lowest_empty": -1.03}, "HSE06-D3(BJ)": {"highest_filled": -5.87, "lowest_empty": -0.81}}, "dipole_e_Å": 0.21}, "binding": {"value": {"quantity": "adsorption energy of the whole precursor, which is negative where it binds", "eV": {"r²SCAN+rVV10": -0.64, "HSE06-D3(BJ)": -0.71, "optB88-vdW": -0.73, "rev-vdW-DF2": -0.49}, "agreement": "The slab's 4 methods with dispersion agree on the sign, and span 0.24 eV, or 38% of r²SCAN+rVV10's value."}, "held_by": "bonding of its Mo to the face's O", "shortest_distances_Å": {"its Mo to the face's O": 2.5}, "height_of_its_Mo_above_the_undisturbed_layer's_highest_heavy_atom_Å": -1.5, "bader_charge_of_the_bound_molecule_e": -0.06}, "reactions": [{"sort": "exchange of its Cl with the face's O–H", "equation": "O–H* + MoO₂Cl₂ → O–MoO₂Cl* + HCl", "outcome": "DFT converged a saddle, which in the learned potential leads from the whole precursor to the products. On the way in between the inhibitors, the potential found no hump that lay above both its own top of the reaction and a level 1.1 eV under the gas.", "values": [{"quantity": "energy of the saddle, from the layer and the gas apart", "eV": {"r²SCAN+rVV10": 0.01, "HSE06-D3(BJ)": -0.01, "optB88-vdW": -0.04, "rev-vdW-DF2": 0.18}, "agreement": "The slab's 4 methods with dispersion disagree on the sign, and span 0.22 eV."}, {"quantity": "barrier, from the bound precursor to the saddle", "eV": {"r²SCAN+rVV10": 0.65, "HSE06-D3(BJ)": 0.7, "optB88-vdW": 0.69, "rev-vdW-DF2": 0.67}, "agreement": "The slab's 4 methods with dispersion span 0.05 eV, or 8% of r²SCAN+rVV10's value."}, {"quantity": "reaction energy with all the products on the surface, from the layer and the gas apart", "eV": {"r²SCAN+rVV10": -0.05, "HSE06-D3(BJ)": -0.09, "optB88-vdW": -0.13, "rev-vdW-DF2": 0.12}, "agreement": "The slab's 4 methods with dispersion disagree on the sign, and span 0.25 eV, about a value near zero."}, {"quantity": "reaction energy with its last product in the gas, from the layer and the gas apart", "eV": {"r²SCAN+rVV10": 0.02, "HSE06-D3(BJ)": -0.1, "optB88-vdW": -0.01, "rev-vdW-DF2": 0.19}, "agreement": "The slab's 4 methods with dispersion disagree on the sign, and span 0.29 eV."}], "states": [{"state": "the reaction's top", "energy_eV": 0.01, "lengths_Å": {"H94–Cl150": 1.79, "Mo146–O90": 2.13, "O93–H94": 1.04, "H91–O93": 1.09, "Mo146–Cl150": 2.54, "O90–H91": 1.43}, "height_of_its_Mo_above_the_undisturbed_layer's_highest_heavy_atom_Å": -1.9, "bonded_neighbours_Å": {"O90": "Si69 1.65, Mo146 2.13", "H91": "O93 1.09", "O93": "H94 1.04, H91 1.09, Si72 1.71", "H94": "O93 1.04", "Mo146": "O147 1.67, O148 1.69, O90 2.13, Cl149 2.31, Cl150 2.54", "Cl150": "Mo146 2.54"}, "bader_charges_e": {"O90": -1.47, "H91": 0.68, "O93": -1.43, "H94": 0.62, "Mo146": 2.54, "Cl150": -0.63}, "gap_eV": {"r²SCAN+rVV10": 1.42, "HSE06-D3(BJ)": 2.48}, "dipole_e_Å": -0.33}, {"state": "the products on the surface", "energy_eV": -0.05, "lengths_Å": {"H94–Cl150": 1.38, "Mo146–O90": 1.97, "O93–H94": 1.44, "H91–O93": 0.97, "Mo146–Cl150": 2.82, "O90–H91": 2.17}, "height_of_its_Mo_above_the_undisturbed_layer's_highest_heavy_atom_Å": -1.9, "bonded_neighbours_Å": {"O90": "Si69 1.64, Mo146 1.97", "H91": "O93 0.97", "O93": "H91 0.97, Si72 1.66", "H94": "Cl150 1.38", "Mo146": "O147 1.68, O148 1.68, O90 1.97, Cl149 2.31, Cl150 2.82", "Cl150": "H94 1.38, Mo146 2.82"}, "bader_charges_e": {"O90": -1.43, "H91": 0.65, "O93": -1.43, "H94": 0.48, "Mo146": 2.56, "Cl150": -0.49}, "gap_eV": {"r²SCAN+rVV10": 1.74, "HSE06-D3(BJ)": 2.79}, "dipole_e_Å": -0.3}, {"state": "the surface without what leaves", "energy_eV": 0.02, "lengths_Å": {"Mo146–O90": 1.93, "H91–O93": 0.97, "O90–H91": 2.03}, "height_of_its_Mo_above_the_undisturbed_layer's_highest_heavy_atom_Å": -2.7, "bonded_neighbours_Å": {"O90": "Si69 1.62, Mo146 1.93", "H91": "O93 0.97", "O93": "H91 0.97, Si72 1.68, Mo146 2.35", "Mo146": "O147 1.68, O148 1.68, O90 1.93, O93 2.35, Cl149 2.33"}, "bader_charges_e": {"O90": -1.43, "H91": 0.64, "O93": -1.45, "Mo146": 2.62}, "gap_eV": {"r²SCAN+rVV10": 1.66, "HSE06-D3(BJ)": 2.72}, "dipole_e_Å": -0.26}], "positions_Å": {"the reaction's top": "Si69 5.95 11.31 14.50; Si72 8.32 6.58 14.71; O90 7.11 10.42 15.25; H91 7.57 9.13 14.84; O93 8.25 8.28 14.79; H94 8.96 8.68 15.45; Mo146 7.42 10.87 17.30; O147 8.03 12.43 17.33; O148 5.75 11.05 17.50; Cl149 7.84 10.13 19.45; Cl150 9.60 9.66 16.80"}}, {"sort": "an attack across the Si–O bond that anchors the inhibitor", "equation": "O–[C₅H₁₅N₂Si]* + MoO₂Cl₂ → O–MoOCl₂(O[C₅H₁₅N₂Si])*", "outcome": "DFT converged a saddle. On the way in between the inhibitors, the potential found no hump that lay above both its own top of the reaction and a level 1.1 eV under the gas.", "doubts": ["Some of these results are doubtful; see the notes after them."], "values": [{"quantity": "energy of the saddle, from the layer and the gas apart", "eV": {"r²SCAN+rVV10": -0.16, "HSE06-D3(BJ)": -0.05, "optB88-vdW": -0.11, "rev-vdW-DF2": 0.11}, "agreement": "The slab's 4 methods with dispersion disagree on the sign, and span 0.27 eV, or 169% of r²SCAN+rVV10's value."}, {"quantity": "barrier, from the bound precursor to the saddle", "eV": {"r²SCAN+rVV10": 0.48, "HSE06-D3(BJ)": 0.66, "optB88-vdW": 0.61, "rev-vdW-DF2": 0.6}, "agreement": "The slab's 4 methods with dispersion span 0.18 eV, or 38% of r²SCAN+rVV10's value."}, {"quantity": "reaction energy with all the products on the surface, from the layer and the gas apart", "eV": {"r²SCAN+rVV10": -0.97, "HSE06-D3(BJ)": -0.84, "optB88-vdW": -1.02, "rev-vdW-DF2": -0.72}, "agreement": "The slab's 4 methods with dispersion agree on the sign, and span 0.30 eV, or 31% of r²SCAN+rVV10's value."}], "notes": ["HSE06-D3(BJ)'s values are less sure, since the program warned of the products on the surface (dispersion reference change)."], "states": [{"state": "the reaction's top", "energy_eV": -0.16, "lengths_Å": {"Si123–O147": 2.13, "Mo146–O95": 2.6, "Si123–O95": 1.68}, "height_of_its_Mo_above_the_undisturbed_layer's_highest_heavy_atom_Å": -1.6, "other_changes_among_the_surface's_own_bonds": "O96–H97 parted", "bonded_neighbours_Å": {"O95": "Si72 1.65, Si123 1.68", "Si123": "O95 1.68, O147 2.13, N138 1.70, N129 1.94, C124 1.87", "Mo146": "O148 1.69, O147 1.74, O96 2.05, Cl150 2.25, Cl149 2.40", "O147": "Mo146 1.74, Si123 2.13"}, "bader_charges_e": {"O95": -1.66, "Si123": 3.15, "Mo146": 2.6, "O147": -0.99}, "gap_eV": {"r²SCAN+rVV10": 0.81, "HSE06-D3(BJ)": 1.74}, "dipole_e_Å": -0.19}, {"state": "the products on the surface", "energy_eV": -0.97, "lengths_Å": {"Si123–O147": 1.62, "Mo146–O95": 1.96, "Si123–O95": 3.14}, "height_of_its_Mo_above_the_undisturbed_layer's_highest_heavy_atom_Å": -1.8, "other_changes_among_the_surface's_own_bonds": "O96–H97 parted", "bonded_neighbours_Å": {"O95": "Si72 1.60, Mo146 1.96", "Si123": "O147 1.62, N138 1.68, N129 1.90, C124 1.84", "Mo146": "O148 1.67, O147 1.91, O95 1.96, O96 2.09, Cl150 2.32, Cl149 2.42", "O147": "Si123 1.62, Mo146 1.91"}, "bader_charges_e": {"O95": -1.42, "Si123": 3.15, "Mo146": 2.72, "O147": -1.39}, "gap_eV": {"r²SCAN+rVV10": 0.55, "HSE06-D3(BJ)": 1.14}, "dipole_e_Å": -0.56}], "notes_on_the_results": {"doubts": ["Its saddle wasn't followed down to the reactants and the products.", "Its saddle is so flat that the precursor's and the reacting atoms' vibrations show no unstable mode, so it may be only a shoulder.", "Bonds that the equation doesn't show have changed in the reaction's top (H97–N129 formed), and its energy includes that.", "Bonds that the equation doesn't show have changed in the products on the surface (H97–N129 formed), and its energy includes that."]}}], "rates": {"celsius": [250, 400, 550], "gas_pressure_Pa": 10, "log10_collisions_with_a_site_per_second": [4.2, 4.2, 4.1], "the_whole_molecule": {"vibrations": "estimated", "entropy_of_adsorption_J_per_mol_K_at_400_C_and_1_bar": -202, "desorption": {"log10_rate_constant_per_second": {"r²SCAN+rVV10": [12.3, "at once", "at once"], "rev-vdW-DF2": ["at once", "at once", "at once"], "optB88-vdW": [11.5, 13.1, "at once"], "HSE06-D3(BJ)": [11.6, "at once", "at once"]}}, "log10_share_of_sites_taken_if_it_did_not_react": {"r²SCAN+rVV10": [-8.1, -9.6, -10.5], "rev-vdW-DF2": [-9.5, -10.7, -11.4], "optB88-vdW": [-7.3, -8.9, -9.9], "HSE06-D3(BJ)": [-7.4, -9.0, -10.0], "spread": [2.2, 1.8, 1.5]}}, "reactions": [{"equation": "O–H* + MoO₂Cl₂ → O–MoO₂Cl* + HCl", "vibrations": "calculated and estimated", "over_its_transition_state_from_the_bound_molecule": {"log10_prefactor_per_second_at_400_C": 13.2, "arrhenius_activation_energy_eV_at_400_C": {"r²SCAN+rVV10": 0.66, "rev-vdW-DF2": 0.68, "optB88-vdW": 0.7, "HSE06-D3(BJ)": 0.7}, "log10_rate_constant_per_second": {"r²SCAN+rVV10": [6.9, 8.3, 9.2], "rev-vdW-DF2": [6.7, 8.2, 9.1], "optB88-vdW": [6.5, 8.0, 9.0], "HSE06-D3(BJ)": [6.5, 8.0, 8.9], "spread": [0.4, 0.3, 0.3]}}, "log10_reverse_rate_constant_per_second": {"r²SCAN+rVV10": [12.1, 12.4, 12.5], "rev-vdW-DF2": [12.2, 12.4, 12.6], "optB88-vdW": [11.9, 12.2, 12.4], "HSE06-D3(BJ)": [12.0, 12.3, 12.4], "spread": [0.3, 0.2, 0.2]}, "desorption_of_its_by_product": "at once", "log10_chance_that_a_colliding_molecule_reacts_before_it_leaves": {"r²SCAN+rVV10": [-5.4, -5.4, -5.4], "rev-vdW-DF2": [-7.0, -6.7, -6.4], "optB88-vdW": [-4.9, -5.0, -5.1], "HSE06-D3(BJ)": [-5.2, -5.2, -5.2], "spread": [2.1, 1.7, 1.3]}, "log10_rate_per_site_per_second_if_it_were_the_only_reaction": {"r²SCAN+rVV10": [-1.2, -1.3, -1.3], "rev-vdW-DF2": [-2.8, -2.5, -2.3], "optB88-vdW": [-0.7, -0.9, -0.9], "HSE06-D3(BJ)": [-1.0, -1.1, -1.1], "spread": [2.1, 1.6, 1.4]}}, {"equation": "O–[C₅H₁₅N₂Si]* + MoO₂Cl₂ → O–MoOCl₂(O[C₅H₁₅N₂Si])*, where the inhibitor's group is in square brackets", "note": "By r²SCAN+rVV10 at 250 °C its product mostly falls back, so its rate rests on the assumed further step, and would be higher if that is quicker.", "vibrations": "estimated", "over_its_transition_state_from_the_bound_molecule": {"log10_prefactor_per_second_at_400_C": 13.2, "log10_rate_constant_per_second": {"r²SCAN+rVV10": [8.1, 9.2, 9.9], "rev-vdW-DF2": [6.9, 8.3, 9.2], "optB88-vdW": [6.8, 8.2, 9.1], "HSE06-D3(BJ)": [6.3, 7.8, 8.8], "spread": [1.8, 1.4, 1.1]}}, "log10_rate_per_site_per_second_if_it_were_the_only_reaction": {"r²SCAN+rVV10": [-4.9, -7.1, -8.4], "rev-vdW-DF2": [-7.3, -8.9, -9.9], "optB88-vdW": [-4.4, -6.7, -8.1], "HSE06-D3(BJ)": [-6.2, -8.0, -9.2], "spread": [2.9, 2.2, 1.8]}}]}, "notes_on_the_results": {"doubts": ["D3's coefficients for Mo switch near these structures, by a step of about 0.09 eV for each such atom, so HSE06-D3(BJ)'s values are less sure."]}}, "on_the_layer_with_one_molecule_missing": {"the_layer_alone": {"room_above_the_roomiest_site_Å": 6.0, "gap_eV": {"r²SCAN+rVV10": 3.97, "HSE06-D3(BJ)": 4.86}, "band_edges_from_the_vacuum_eV": {"r²SCAN+rVV10": {"highest_filled": -5.26, "lowest_empty": -1.29}, "HSE06-D3(BJ)": {"highest_filled": -5.94, "lowest_empty": -1.09}}, "dipole_e_Å": 0.03}, "binding": {"value": {"quantity": "adsorption energy of the whole precursor, which is negative where it binds", "eV": {"r²SCAN+rVV10": -0.91, "HSE06-D3(BJ)": -0.97, "optB88-vdW": -0.9, "rev-vdW-DF2": -0.67}, "agreement": "The slab's 4 methods with dispersion agree on the sign, and span 0.30 eV, or 33% of r²SCAN+rVV10's value."}, "held_by": "bonding of its Mo to the face's O and hydrogen bonding of its Cl to the face's H", "shortest_distances_Å": {"its Cl to the face's H": 2.33, "its Mo to the face's O": 2.41}, "height_of_its_Mo_above_the_undisturbed_layer's_highest_heavy_atom_Å": -1.5, "bader_charge_of_the_bound_molecule_e": -0.05}, "reactions": [{"sort": "exchange of its Cl with the face's O–H", "equation": "O–H* + MoO₂Cl₂ → O–MoO₂Cl* + HCl", "outcome": "DFT converged a saddle, which in the learned potential leads from the whole precursor to the products. On the way in between the inhibitors, the potential found no hump that lay above both its own top of the reaction and a level 1.1 eV under the gas.", "values": [{"quantity": "energy of the saddle, from the layer and the gas apart", "eV": {"r²SCAN+rVV10": -0.18, "HSE06-D3(BJ)": -0.2, "optB88-vdW": -0.18, "rev-vdW-DF2": 0.03}, "agreement": "The slab's 4 methods with dispersion lie on both sides of zero, and span 0.23 eV, or 128% of r²SCAN+rVV10's value."}, {"quantity": "barrier, from the bound precursor to the saddle", "eV": {"r²SCAN+rVV10": 0.73, "HSE06-D3(BJ)": 0.76, "optB88-vdW": 0.72, "rev-vdW-DF2": 0.69}, "agreement": "The slab's 4 methods with dispersion span 0.07 eV, or 10% of r²SCAN+rVV10's value."}, {"quantity": "reaction energy with all the products on the surface, from the layer and the gas apart", "eV": {"r²SCAN+rVV10": -0.65, "HSE06-D3(BJ)": -0.76, "optB88-vdW": -0.77, "rev-vdW-DF2": -0.52}, "agreement": "The slab's 4 methods with dispersion agree on the sign, and span 0.25 eV, or 38% of r²SCAN+rVV10's value."}, {"quantity": "reaction energy with its last product in the gas, from the layer and the gas apart", "eV": {"r²SCAN+rVV10": -0.1, "HSE06-D3(BJ)": -0.21, "optB88-vdW": -0.16, "rev-vdW-DF2": 0.0}, "agreement": "The slab's 4 methods with dispersion span 0.21 eV, or 210% of r²SCAN+rVV10's value."}], "states": [{"state": "the reaction's top", "energy_eV": -0.18, "lengths_Å": {"H94–Cl128": 1.56, "Mo124–O93": 2.13, "O93–H94": 1.2, "Mo124–Cl128": 3.2}, "height_of_its_Mo_above_the_undisturbed_layer's_highest_heavy_atom_Å": -1.9, "bonded_neighbours_Å": {"O93": "H94 1.20, Si72 1.65, Mo124 2.13", "H94": "O93 1.20, Cl128 1.56", "Mo124": "O125 1.68, O126 1.68, O93 2.13, O90 2.19, Cl127 2.27", "Cl128": "H94 1.56"}, "bader_charges_e": {"O93": -1.45, "H94": 0.52, "Mo124": 2.6, "Cl128": -0.63}, "gap_eV": {"r²SCAN+rVV10": 1.06, "HSE06-D3(BJ)": 2.11}, "dipole_e_Å": -0.47}, {"state": "the products on the surface", "energy_eV": -0.65, "lengths_Å": {"H94–Cl128": 1.31, "Mo124–O93": 1.92, "O93–H94": 3.38, "Mo124–Cl128": 3.96}, "height_of_its_Mo_above_the_undisturbed_layer's_highest_heavy_atom_Å": -2.0, "bonded_neighbours_Å": {"O93": "Si72 1.64, Mo124 1.92", "H94": "Cl128 1.31", "Mo124": "O125 1.68, O126 1.71, O93 1.92, O90 2.30, Cl127 2.27", "Cl128": "H94 1.31"}, "bader_charges_e": {"O93": -1.42, "H94": 0.39, "Mo124": 2.64, "Cl128": -0.39}, "gap_eV": {"r²SCAN+rVV10": 1.12, "HSE06-D3(BJ)": 2.16}, "dipole_e_Å": -0.39}, {"state": "the surface without what leaves", "energy_eV": -0.1, "lengths_Å": {"Mo124–O93": 1.94}, "height_of_its_Mo_above_the_undisturbed_layer's_highest_heavy_atom_Å": -1.9, "bonded_neighbours_Å": {"O93": "Si72 1.62, Mo124 1.94", "Mo124": "O126 1.68, O125 1.69, O93 1.94, O90 2.30, Cl127 2.28"}, "bader_charges_e": {"O93": -1.45, "Mo124": 2.63}, "gap_eV": {"r²SCAN+rVV10": 1.43, "HSE06-D3(BJ)": 2.47}, "dipole_e_Å": -0.48}], "positions_Å": {"the reaction's top": "Si72 8.32 6.40 14.75; O90 7.12 10.39 14.69; O93 7.84 7.97 15.00; H94 6.65 7.88 15.12; Mo124 7.85 9.45 16.53; O125 9.32 10.25 16.47; O126 6.78 10.49 17.28; Cl127 8.22 7.84 18.08; Cl128 5.24 7.75 15.77"}}, {"sort": "an attack across the Si–O bond that anchors the inhibitor", "equation": "O–[C₅H₁₅N₂Si]* + MoO₂Cl₂ → O–MoOCl₂(O[C₅H₁₅N₂Si])*", "outcome": "DFT converged a saddle, which in the learned potential leads from the whole precursor to the products. On the way in between the inhibitors, the potential found no hump that lay above both its own top of the reaction and a level 1.1 eV under the gas.", "values": [{"quantity": "energy of the saddle, from the layer and the gas apart", "eV": {"r²SCAN+rVV10": 1.23, "HSE06-D3(BJ)": 1.46, "optB88-vdW": 1.26, "rev-vdW-DF2": 1.48}, "agreement": "The slab's 4 methods with dispersion agree on the sign, and span 0.25 eV, or 20% of r²SCAN+rVV10's value."}, {"quantity": "barrier, from the bound precursor to the saddle", "eV": {"r²SCAN+rVV10": 2.15, "HSE06-D3(BJ)": 2.43, "optB88-vdW": 2.16, "rev-vdW-DF2": 2.15}, "agreement": "The slab's 4 methods with dispersion span 0.28 eV, or 13% of r²SCAN+rVV10's value."}, {"quantity": "reaction energy with all the products on the surface, from the layer and the gas apart", "eV": {"r²SCAN+rVV10": -0.24, "HSE06-D3(BJ)": -0.15, "optB88-vdW": -0.16, "rev-vdW-DF2": -0.03}, "agreement": "The slab's 4 methods with dispersion agree on the sign, and span 0.21 eV, or 88% of r²SCAN+rVV10's value."}], "states": [{"state": "the reaction's top", "energy_eV": 1.23, "lengths_Å": {"Si101–O125": 1.96, "Mo124–O92": 2.27, "Si101–O92": 1.88}, "height_of_its_Mo_above_the_undisturbed_layer's_highest_heavy_atom_Å": -1.2, "bonded_neighbours_Å": {"O92": "Si71 1.62, Si101 1.88, Mo124 2.27", "Si101": "N107 1.74, N116 1.76, O92 1.88, O125 1.96, C102 1.91", "Mo124": "O126 1.70, O125 1.74, O92 2.27, Cl127 2.27, Cl128 2.31", "O125": "Mo124 1.74, Si101 1.96"}, "bader_charges_e": {"O92": -1.59, "Si101": 3.14, "Mo124": 2.53, "O125": -1.01}, "gap_eV": {"r²SCAN+rVV10": 0.2, "HSE06-D3(BJ)": 0.84}, "dipole_e_Å": -0.51}, {"state": "the products on the surface", "energy_eV": -0.24, "lengths_Å": {"Si101–O125": 1.72, "Mo124–O92": 1.91, "Si101–O92": 3.61}, "height_of_its_Mo_above_the_undisturbed_layer's_highest_heavy_atom_Å": -1.0, "bonded_neighbours_Å": {"O92": "Si71 1.62, Mo124 1.91", "Si101": "N107 1.69, N116 1.70, O125 1.72, C102 1.84", "Mo124": "O126 1.69, O125 1.79, O92 1.91, O97 2.41, Cl127 2.31, Cl128 2.48", "O125": "Si101 1.72, Mo124 1.79"}, "bader_charges_e": {"O92": -1.37, "Si101": 3.17, "Mo124": 2.69, "O125": -1.21}, "gap_eV": {"r²SCAN+rVV10": 1.01, "HSE06-D3(BJ)": 1.76}, "dipole_e_Å": -0.17}]}], "rates": {"celsius": [250, 400, 550], "gas_pressure_Pa": 10, "log10_collisions_with_a_site_per_second": [4.2, 4.2, 4.1], "the_whole_molecule": {"vibrations": "estimated", "entropy_of_adsorption_J_per_mol_K_at_400_C_and_1_bar": -196, "desorption": {"log10_prefactor_per_second_at_400_C": 18.2, "arrhenius_activation_energy_eV_at_400_C": {"r²SCAN+rVV10": 0.9, "optB88-vdW": 0.89, "HSE06-D3(BJ)": 0.95}, "log10_rate_constant_per_second": {"r²SCAN+rVV10": [9.5, 11.5, 12.7], "rev-vdW-DF2": [11.9, "at once", "at once"], "optB88-vdW": [9.6, 11.6, 12.8], "HSE06-D3(BJ)": [9.0, 11.1, 12.4], "spread": [2.9, null, null]}}, "log10_share_of_sites_taken_if_it_did_not_react": {"r²SCAN+rVV10": [-5.3, -7.3, -8.6], "rev-vdW-DF2": [-7.7, -9.2, -10.1], "optB88-vdW": [-5.4, -7.4, -8.7], "HSE06-D3(BJ)": [-4.8, -6.9, -8.2], "spread": [2.9, 2.3, 1.9]}}, "reactions": [{"equation": "O–H* + MoO₂Cl₂ → O–MoO₂Cl* + HCl", "vibrations": "calculated and estimated", "over_its_transition_state_from_the_bound_molecule": {"log10_prefactor_per_second_at_400_C": 13.2, "arrhenius_activation_energy_eV_at_400_C": {"r²SCAN+rVV10": 0.74, "rev-vdW-DF2": 0.7, "optB88-vdW": 0.72, "HSE06-D3(BJ)": 0.77}, "log10_rate_constant_per_second": {"r²SCAN+rVV10": [6.1, 7.7, 8.7], "rev-vdW-DF2": [6.5, 8.0, 9.0], "optB88-vdW": [6.3, 7.8, 8.8], "HSE06-D3(BJ)": [5.8, 7.5, 8.5], "spread": [0.7, 0.5, 0.5]}}, "log10_reverse_rate_constant_per_second": {"r²SCAN+rVV10": [8.2, 9.3, 10.0], "rev-vdW-DF2": [7.5, 8.8, 9.6], "optB88-vdW": [7.1, 8.5, 9.4], "HSE06-D3(BJ)": [7.4, 8.7, 9.5], "spread": [1.1, 0.8, 0.6]}, "desorption_of_its_by_product": {"log10_prefactor_per_second_at_400_C": 16.0, "arrhenius_activation_energy_eV_at_400_C": {"r²SCAN+rVV10": 0.52, "rev-vdW-DF2": 0.49, "optB88-vdW": 0.58, "HSE06-D3(BJ)": 0.52}, "log10_rate_constant_per_second": {"r²SCAN+rVV10": [10.9, 12.1, 12.8], "rev-vdW-DF2": [11.2, 12.3, 13.0], "optB88-vdW": [10.4, 11.7, 12.4], "HSE06-D3(BJ)": [10.9, 12.1, 12.8], "spread": [0.8, 0.6, 0.6]}}, "log10_chance_that_a_colliding_molecule_reacts_before_it_leaves": {"r²SCAN+rVV10": [-3.4, -3.8, -4.0], "rev-vdW-DF2": [-5.4, -5.3, -5.2], "optB88-vdW": [-3.4, -3.8, -4.0], "HSE06-D3(BJ)": [-3.2, -3.6, -3.8], "spread": [2.2, 1.7, 1.4]}, "log10_rate_per_site_per_second_if_it_were_the_only_reaction": {"r²SCAN+rVV10": [0.8, 0.4, 0.1], "rev-vdW-DF2": [-1.2, -1.2, -1.1], "optB88-vdW": [0.8, 0.4, 0.2], "HSE06-D3(BJ)": [1.1, 0.6, 0.3], "spread": [2.3, 1.8, 1.4]}}, {"equation": "O–[C₅H₁₅N₂Si]* + MoO₂Cl₂ → O–MoOCl₂(O[C₅H₁₅N₂Si])*, where the inhibitor's group is in square brackets", "note": "By r²SCAN+rVV10 at 400 °C its product mostly falls back, so its rate rests on the assumed further step, and would be higher if that is quicker.", "vibrations": "estimated", "over_its_transition_state_from_the_bound_molecule": {"log10_prefactor_per_second_at_400_C": 13.2, "log10_rate_constant_per_second": {"r²SCAN+rVV10": [-8.0, -3.3, -0.3], "rev-vdW-DF2": [-8.0, -3.3, -0.3], "optB88-vdW": [-8.2, -3.4, -0.4], "HSE06-D3(BJ)": [-10.7, -5.4, -2.0], "spread": [2.7, 2.1, 1.7]}}, "log10_rate_per_site_per_second_if_it_were_the_only_reaction": {"r²SCAN+rVV10": [-13.3, -12.4, -12.7], "rev-vdW-DF2": [-15.7, -13.9, -14.0], "optB88-vdW": [-13.6, -12.9, -13.2], "HSE06-D3(BJ)": [-15.5, -13.1, -13.3], "spread": [2.4, 1.5, 1.3]}}]}}, "run_times": ["annealing of the layer with the learned potential PET-MAD and D3(BJ), 2 runs (123 to 145 atoms): 375 to 415 s each on 16 vCPUs (AMD EPYC).", "search for the precursor's poses on the layer with the learned potential PET-MAD and D3(BJ), 2 runs (128 to 150 atoms): 710 to 782 s each on 16 vCPUs (AMD EPYC).", "search for the precursor's reaction in the layer with the learned potential PET-MAD and D3(BJ), 4 runs (128 to 150 atoms): 2,209 to 3,842 s each on 16 vCPUs (AMD EPYC).", "r²SCAN+rVV10 relaxation of a molecule in the DFT code, with the learned potential PET-MAD choosing the steps, 2 runs (2 to 5 atoms): 15 to 22 s each on 8 vCPUs (AMD EPYC).", "r²SCAN+rVV10 single point of a molecule in the DFT code, with a search for lower electronic states, 2 runs (2 to 5 atoms): 16 to 33 s each on 8 vCPUs (AMD EPYC).", "r²SCAN+rVV10 relaxation, with the learned potential PET-MAD choosing the steps, 18 runs (123 to 150 atoms): 24 to 275 s each on 16 vCPUs (AMD EPYC, Intel Xeon).", "anneals by molecular dynamics, and relaxations with a learned potential, and not DFT, 8 runs (128 to 150 atoms): 99 to 175 s each on one shared H100.", "r²SCAN+rVV10 single point, with a search for lower electronic states, 15 runs (123 to 150 atoms): 39 to 323 s each on 16 vCPUs (AMD EPYC, Intel Xeon).", "r²SCAN+rVV10 search for a saddle in the DFT code, with the learned potential PET-MAD choosing the steps, 6 runs (128 to 150 atoms): 87 to 369 s each on 16 vCPUs (AMD EPYC, Intel Xeon).", "rev-vdW-DF2 single point, with a search for lower electronic states, 3 runs (123 to 145 atoms): 44 to 117 s each on 16 vCPUs (AMD EPYC, Intel Xeon).", "optB88-vdW single point, with a search for lower electronic states, 3 runs (123 to 145 atoms): 67 to 128 s each on 16 vCPUs (Intel Xeon).", "HSE06-D3(BJ) single point, with a search for lower electronic states, 3 runs (123 to 145 atoms): 152 to 351 s each on 16 vCPUs (AMD EPYC, Intel Xeon).", "rev-vdW-DF2 single point of a molecule in the DFT code, with a search for lower electronic states, 2 runs (2 to 5 atoms): 15 to 16 s each on 8 vCPUs (AMD EPYC).", "optB88-vdW single point of a molecule in the DFT code, with a search for lower electronic states, 2 runs (2 to 5 atoms): 11 to 15 s each on 8 vCPUs (AMD EPYC).", "HSE06-D3(BJ) single point of a molecule in the DFT code, with a search for lower electronic states, 2 runs (2 to 5 atoms): 14 to 23 s each on 8 vCPUs (AMD EPYC).", "rev-vdW-DF2 single points on 6 structures in the DFT code, with a search for lower electronic states, 2 runs (128 to 150 atoms): 274 to 546 s each on 16 vCPUs (AMD EPYC, Intel Xeon).", "optB88-vdW single points on 6 structures in the DFT code, with a search for lower electronic states, 2 runs (128 to 150 atoms): 392 to 682 s each on 16 vCPUs (AMD EPYC).", "HSE06-D3(BJ) single points on 6 structures in the DFT code, with a search for lower electronic states, 2 runs (128 to 150 atoms): 3,028 to 3,391 s each on 16 vCPUs (Intel Xeon).", "r²SCAN+rVV10 force constants by finite differences in the DFT code, 6 runs (123 to 150 atoms): 463 to 1,428 s each on 16 vCPUs (AMD EPYC, Intel Xeon).", "r²SCAN+rVV10 force constants by finite differences in the DFT code (5 atoms): 143 s on 8 vCPUs (AMD EPYC)."]}